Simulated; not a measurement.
{"formula": "RbGaPaCl6", "space_group": "P-31c", "property": "Bader charges", "method": {"name": "r²SCAN+rVV10, with Bader's analysis of the density", "program": "our DFT code", "known_error": "In our tests on over 100 crystals, our DFT code's and VASP's mean charges of an element differed by 0.01 e in the median, and by about 0.3 e at most, in perchlorates, where our DFT code's match a calculation with all the electrons."}, "notes": ["A Bader charge is not an oxidation state: in a salt it's usually smaller, and in an alloy it also counts how the atoms share the space.", "Our own script averages the atoms' charges, and gives any maximum of the density on a bond between two like atoms of a non-metal or metalloid to those atoms.", "The values leave out spin–orbit coupling.", "The remaining notes are on the crystal's structure and ground state.", "Few compounds of Pa have been made, so a missing competing phase is likelier than usual.", "A partly filled 5f shell has several states in r²SCAN, and a calculation can end in one that is up to 0.1 eV per atom above the lowest, with another gap and another ranking of the magnetic orders.", "r²SCAN puts the filled 5f levels of protactinium too high and the empty ones too low, so the real gap may be much wider than r²SCAN's, as it was by 1.5 to 2 eV in our tests of three dioxides.", "With spin–orbit coupling a gap in r²SCAN+rVV10 is usually too narrow, so it needn't be nearer the real one than the gap without.", "r²SCAN+rVV10 can choose the wrong magnetic order, or give one to a crystal that really has none."], "caution": "The crystal's structure or ground state is in some doubt; see the notes after the results.", "structure": {"cell": {"a": 7.774, "c": 11.186}, "sites": [["Rb", "2c", "1/3", "2/3", 0.25], ["Ga", "2b", 0, 0, 0], ["Pa", "2d", "2/3", "1/3", 0.25], ["Cl", "12i", 0.0595, 0.3772, 0.6165]], "relaxed_in": "r²SCAN+rVV10", "starting_structure": "a calculated one from the Alexandria database"}, "values": {"mean_charges_e": {"Rb": 0.88, "Ga": 0.8, "Pa": 2.48, "Cl": -0.69}, "mean_basin_volumes_Å3": {"Rb": 29.0, "Ga": 25.8, "Pa": 19.7, "Cl": 34.9}}, "ground_state": {"method": "r²SCAN+rVV10", "program": "our DFT code", "energy_above_hull_meV_per_atom": 93, "magnetic_order": "ferromagnetic", "kind_of_order_is_decided_in_this_method": false}, "notes_on_the_results": {"notes": ["The basins leave out 3% of the cell, where the density is under 0.001 electrons per bohr³.", "The remaining notes are on the crystal's structure and ground state.", "The ground state's moments on protactinium are the spins alone, without the orbital moments that spin–orbit coupling brings. The real moments on protactinium, and their order, may be quite different, or they may vanish.", "The magnetic order is undecided, since the lowest states are too close to rank with confidence. The spins lie 7.2 Å or more apart and hardly couple, so they would be paramagnetic at all but the lowest temperatures."]}, "run_times": {"this_property": ["Our DFT code, r²SCAN+rVV10 single point with Bader charges (18 atoms, 81 k-points, spin-polarised): 48 s on 16 vCPUs (Intel Xeon)."]}}